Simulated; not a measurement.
{"capacitor": "A film of wurtzite AlN (0001), 8 cation planes thick, at the polar bulk's lattice, between C-ended TiC(111) electrodes", "model": "It's a periodic stack at 0 K, which starts as one domain with abrupt, coherent interfaces, though the search may move their outermost anions. One slab of the electrode joins the film's top to the next image's bottom, which shorts the capacitor. The cell's area is 8.3 Å², each plane has 1 of the film's cations, and the electrodes are strained onto it. Unless a change is named, the film starts stoichiometric, in whole bilayers. Polarisation is counted from the flat, layered form's, so it points to the metal-polar face.", "method": "Plane-wave PAW DFT in VASP 6.6.1 at 520 eV, with 16 irreducible k-points, Gaussian smearing of 0.15 eV and no spin. For each face the learned potential PET-MAD proposed structures, from a basin-hopping search of the registry and the outermost atoms' places, at one orientation of the electrode. Where it found several low ones, they were ranked by three DFT steps each, in a film of 6 cation planes whose middle was held as in the bulk. The whole stack's atoms and its third cell vector were then relaxed in r²SCAN+rVV10, with PET-MAD proposing the steps. Every other method is a single point on that structure. A barrier is the distance from the Fermi level to the film's band edge, extrapolated to its outermost cations along the straight line of the electrostatic potential at its middle's atoms, whose slope is the field. In a polar (001) fluorite that line is fitted with a tail from each face, which falls to 31% a plane, so its field is the one that the middle would have without the faces' distortions. r²SCAN+rVV10's edges are those of a crystal that repeats the film's middle, on a Γ-centred mesh and without spin–orbit coupling. Each other method's edges are those, moved by its difference from r²SCAN+rVV10 in the bulk. r²SCAN+rVV10, PBEsol, LDA and RPBE, whose gaps are too small, are each self-consistent in the whole stack, as is TASK, whose gap is wider. The values with HSE06's edges keep r²SCAN+rVV10's potential and Fermi level in the stack. The polarisation is the Berry phase of the crystal that repeats the middle, and the displacement field adds the electrons' response to the film's field, by PBEsol's optical permittivity. A layer's offset is null where it lacks a fifth or more of the bulk's anions. A contact is a pair within 1.2 times the sum of its covalent radii, and isn't a bond where anions lie between two metals.", "known_errors": "These ideal interfaces miss our marks against measured ones, which are rough, oxidised and full of defects. Our 52 barriers with HSE06's edges are a mean of 0.6 eV (28%) off, counting three that we couldn't calculate as wholly wrong, and their changes between electrodes 0.47 eV (94%), with 71% of signs right. In GaN the Fermi level always came out too near the valence band, by up to 1.2 eV. In our own tests, HSE06 in the whole stack differed from its edges alone by a mean of 0.15 eV, and by up to 0.7 (25%). An electrode twice as thick moved two stacks' barriers by up to 0.07 eV (3%), and Quantum ESPRESSO matched VASP's PBEsol barriers to a mean of 0.01 eV (under 1%). The barriers' changes on switching also miss our mark. Eight are a mean of 0.7 eV (130%) from measured ones, which is worse than guessing no change. SrRuO₃'s screening length on BaTiO₃ is 2.1 and 3.4 times two measured ones. An electrode twice as thick moved two stacks' changes by 0.05 eV (14 and 10%). Faces of nearly the same energy can have very different barriers, and the search can miss a lower one. Between HfO₂, Hf₀.₅Zr₀.₅O₂ and ZrO₂ on one electrode, beyond the usual shift between those films, 30% of the barriers differed by over 0.25 eV (14% of their mean), and the worst by 2.5 eV, which can reverse the change on switching. So such a difference may come from the face that was found, and not from the film or electrode.", "numerical_checks": "The relaxation took 5 DFT points, and left a largest force of 0.030 eV/Å. A single point with spin kept some moments, but changed the energy by under 0.005 eV a cell, which is too little to tell whether the stack is magnetic. A finer k-mesh moves PBEsol's barriers by up to 0.017 eV (0.4% of its gap), and the voltage across the film from 2.419 to 2.400 V (by 1%).", "the_film's_bulk": {"lattice": "stress-free", "atoms_in_its_cell": 4, "that_cell's_r²SCAN+rVV10_edges_A": [3.101, 3.101, 4.968], "angles_deg": [90.0, 90.0, 120.0], "gaps_eV": {"r²SCAN+rVV10": 4.93, "PBEsol": 4.22, "LDA": 4.32, "RPBE": 4.34, "TASK": 6.01, "HSE06": 5.67}, "the_polar_phase's_r²SCAN+rVV10_polarisation_across_the_film_uC_per_cm2": 135.2, "its_PBEsol_optical_permittivity": 4.7}, "the_electrodes": {"crystal": "rock-salt TiC", "face": "C-ended TiC(111)", "r²SCAN+rVV10_bulk_a_b_c_A": [4.319, 4.319, 4.319], "principal_strains_to_fit_the_film_percent": [1.5, 1.5], "atomic_planes": 7, "atoms_in_its_first_plane": {"C": 1}}, "on_switching": {"about": "The downward state is the upward one inverted. Each polarity has its own lowest interfaces, so these include any change in their bonding or registry, which a real electrode may not follow. The effective screening length is ε₀ times the barrier's change over the displacement field's, and is negative where that bonding outweighs the imperfect screening.", "either_electrode": {"electron_barrier_with_the_polarisation_pointing_away_less_towards_it_eV": {"r²SCAN+rVV10": -2.71, "PBEsol": -2.42, "LDA": -2.4, "RPBE": -2.48, "TASK": -3.04, "the_methods_agree_in_sign": "yes", "PBEsol_on_a_finer_k-mesh": -2.4}, "r²SCAN+rVV10_effective_screening_length_A": -0.081}}, "polarised_upwards": {"outcome": "It stays polar, with 105% of the bulk's polarisation across its middle.", "between_the_outermost_cation_planes_A": 17.5, "barriers_at_the_bottom_and_top_eV": {"HSE06's edges on r²SCAN+rVV10's line-up": {"for_electrons": [1.45, 4.17], "for_holes": [4.28, 1.57]}, "r²SCAN+rVV10": {"for_electrons": [1.36, 4.07], "for_holes": [3.63, 0.92]}, "PBEsol": {"for_electrons": [1.04, 3.46], "for_holes": [3.25, 0.83]}, "LDA": {"for_electrons": [1.15, 3.54], "for_holes": [3.24, 0.85]}, "RPBE": {"for_electrons": [1.08, 3.56], "for_holes": [3.32, 0.84]}, "TASK": {"for_electrons": [2.01, 5.05], "for_holes": [4.06, 1.02]}, "PBEsol_on_a_finer_k-mesh": {"for_electrons": [1.04, 3.44], "for_holes": [3.25, 0.85]}}, "upward_field_in_the_film_MV_per_cm": {"r²SCAN+rVV10": 15.5, "PBEsol": 13.8, "LDA": 13.7, "RPBE": 14.2, "TASK": 17.4}, "r²SCAN+rVV10_in_the_middle": {"upward_polarisation_of_its_structure_at_no_field_uC_per_cm2": 141.6, "upward_displacement_field_uC_per_cm2": 148.0, "strain_across_the_film_percent": 0.5}, "r²SCAN+rVV10_cation_planes_from_the_bottom": {"height_A": [0.0, 2.51, 5.01, 7.51, 10.0, 12.5, 15.0, 17.5], "cations'_offset_above_their_layer's_anions_A": [0.6, 0.63, 0.62, 0.62, 0.62, 0.62, 0.63, 0.63], "that_offset_in_the_bulk_A": [0.59, 0.59, 0.59, 0.59, 0.59, 0.59, 0.59, 0.59], "states_at_the_Fermi_level_per_eV_and_cation": [0.019, 0.00056, 2.8e-05, 5.1e-06, 1.7e-05, 9.2e-05, 0.0011, 0.014], "cations'_mean_Bader_charge_e": [2.39, 2.39, 2.4, 2.4, 2.4, 2.4, 2.4, 2.38]}, "r²SCAN+rVV10_interfaces": {"bottom": {"outermost_cations_to_the_electrode's_first_plane_A": 2.02, "that_plane's_buckling_A": 0.0, "outermost_non-metals'_heights_beyond_those_cations_A": {"N": [0.6]}, "contacts_from_the_film_to_the_electrode": [{"pair": "N–C", "per_nm2": 12.0, "shortest_and_mean_A": [1.43, 1.43]}], "Bader_charge_of_the_electrode's_nearer_half_e_per_nm2": 3.95, "outermost_non-metals'_mean_Bader_charges_e": {"N": -2.04}, "search": "Of 192 structures relaxed on PET-MAD, no other was distinct and low enough to try in DFT."}, "top": {"outermost_cations_to_the_electrode's_first_plane_A": 1.99, "that_plane's_buckling_A": 0.0, "outermost_non-metals'_heights_beyond_those_cations_A": {"N": [-0.63]}, "contacts_from_the_film_to_the_electrode": [{"pair": "Al–C", "per_nm2": 12.0, "shortest_and_mean_A": [1.99, 1.99]}], "Bader_charge_of_the_electrode's_nearer_half_e_per_nm2": -8.04, "outermost_non-metals'_mean_Bader_charges_e": {"N": -2.38}, "search": "PET-MAD relaxed 192 structures, and DFT tried 2. In J/m² over the chosen one they had 0.00, 1.01 in r²SCAN+rVV10, roughly, and 0.00, 0.20 on PET-MAD."}}, "r²SCAN+rVV10_structure": {"formula": "Al8N8C4Ti3", "cell_A": [[3.101, 0.0, 0.0], [-1.55, 2.685, 0.0], [-1.508, -0.892, 28.917]], "atoms_x_y_z_A": "C 0.00 0.01 -4.56; Ti 1.55 0.91 -3.42; C 0.00 1.80 -2.02; N 0.01 1.79 -0.60; Al 0.01 0.00 0.00; N 0.01 0.00 1.88; Al 1.56 0.90 2.51; N 1.56 0.90 4.39; Al 0.01 0.00 5.01; N 0.01 0.00 6.88; Al 1.56 0.90 7.51; N 1.56 0.90 9.38; Al 0.00 0.00 10.00; N 0.00 0.01 11.87; Al 1.56 0.90 12.50; N 1.56 0.90 14.37; Al 0.01 0.01 15.00; N 0.01 0.01 16.87; Al 1.56 0.90 17.50; C 1.58 0.90 19.49; Ti 0.03 1.80 20.53; C 0.04 0.01 21.88; Ti 1.59 0.91 23.03"}}, "run_times": ["r²SCAN+rVV10 relaxation of the film's bulk crystal in VASP (4 atoms): 126 s on 32 vCPUs (AMD EPYC).", "r²SCAN+rVV10, PBEsol, LDA, RPBE, TASK band edges of the film's bulk crystal in VASP (4 atoms): 22 s on 32 vCPUs (AMD EPYC).", "HSE06 band edges of the film's bulk crystal in VASP (4 atoms): 49 s on 32 vCPUs (AMD EPYC).", "r²SCAN+rVV10 Berry phases and PBEsol optical permittivity of the film's bulk crystal in VASP (4 atoms): 206 s on 32 vCPUs (Intel Xeon).", "r²SCAN+rVV10 relaxation of an electrode's bulk crystal in VASP (8 atoms): 642 s on 16 vCPUs (AMD EPYC).", "search for an interface's structure with the learned potential PET-MAD, 2 runs (15 atoms): 75 to 87 s each on 32 vCPUs (AMD EPYC, Intel Xeon).", "first relaxation of a capacitor with the learned potential PET-MAD, 3 runs (19 to 23 atoms): 9 to 17 s each on 8 vCPUs (AMD EPYC).", "r²SCAN+rVV10 relaxation of a capacitor in VASP, with steps from PET-MAD, 3 runs (19 to 23 atoms): 199 to 386 s each on 32 vCPUs (AMD EPYC, Intel Xeon).", "r²SCAN+rVV10 single point of a capacitor in VASP, with Bader charges by critic2 (23 atoms): 89 s on 32 vCPUs (AMD EPYC).", "PBEsol, LDA, RPBE single points of a capacitor in VASP (23 atoms): 73 s on 32 vCPUs (AMD EPYC).", "PBEsol single point of a capacitor in VASP (23 atoms): 88 s on 32 vCPUs (AMD EPYC).", "r²SCAN+rVV10 single point of a capacitor with spin in VASP (23 atoms): 170 s on 32 vCPUs (Intel Xeon).", "TASK single point of a capacitor in VASP (23 atoms): 126 s on 32 vCPUs (AMD EPYC).", "r²SCAN+rVV10 band edges and Berry phase of a crystal that repeats the film's middle in VASP (4 atoms): 51 s on 32 vCPUs (AMD EPYC)."]}